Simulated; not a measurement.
{"formula": "C12H24Al2F12N24Zn3", "space_group": "R-3", "property": "spin–orbit splittings at the band edges", "method": {"name": "r²SCAN with spin–orbit coupling", "program": "dft", "known_error": "In our tests on 11 semiconductors with no atom heavier than tellurium, r²SCAN's split-off energies were typically 5% under the measured ones (in Carrier and Wei, arXiv:cond-mat/0403409), while its gaps are usually too narrow, and its spin splittings have had only one test against measurement (Sakano et al., arXiv:1205.3005)."}, "notes": ["The bands, and so the gap, were made self-consistent with spin–orbit coupling, with no atom moved.", "The crystal has an inversion, which with time reversal keeps every level twofold, so no band's spins are split.", "Coordinates of k are in the reciprocal axes of the conventional cell.", "The remaining notes are on the crystal's structure and ground state.", "In a crystal of molecules, the gap in r²SCAN+rVV10 was typically 35 to 45% narrower than by G₀W₀ in our tests."], "values": {"r²SCAN_gap_without_the_coupling_eV": 4.59, "r²SCAN_gap_with_the_coupling_eV": 4.59, "valence_top_at": "near k = (0.08, −0.04, 0.75)", "conduction_bottom_at": "zone-boundary point k = (0, 0.5, 1)", "valence_spin_splitting_meV": 0, "valence_spin_splitting_coefficient_α_eV_Å": 0, "conduction_spin_splitting_meV": 0, "conduction_spin_splitting_coefficient_α_eV_Å": 0}, "structure": {"cell": {"a": 12.471, "c": 17.267}, "sites": [["Zn", "3a", 0, 0, 0], ["Zn", "6c", 0, 0, 0.2071], ["Al", "6c", 0, 0, 0.3685], ["C", "18f", 0.0527, 0.5053, 0.7189], ["C", "18f", 0.0622, 0.4765, 0.8421], ["N", "18f", 0.0177, 0.5539, 0.2184], ["N", "18f", 0.0306, 0.4324, 0.9146], ["N", "18f", 0.042, 0.1572, 0.1501], ["N", "18f", 0.0662, 0.164, 0.0717], ["H", "18f", 0.0152, 0.4991, 0.6618], ["H", "18f", 0.0399, 0.2325, 0.2866], ["H", "18f", 0.0558, 0.5876, 0.0688], ["H", "18f", 0.0522, 0.8315, 0.552], ["F", "18f", 0.0516, 0.1315, 0.6986], ["F", "18f", 0.0557, 0.138, 0.4237]], "relaxed_in": "r²SCAN+rVV10", "starting_structure": "a measured one from the Crystallography Open Database"}, "ground_state": {"method": "r²SCAN+rVV10", "program": "dft", "energy_above_hull_meV_per_atom": 97, "magnetic_order": "none"}, "notes_on_the_results": {"notes": ["Without the coupling, neither edge is a threefold level that lies clear of the other bands, so no split-off energy is given."]}, "run_times": {"this_property": ["r²SCAN single point, 2 runs (77 atoms): 8 s (3×3×3 k-mesh) and 28 s (54 k-points) on 16 vCPUs (Intel Xeon).", "r²SCAN single point with band energies, 3 runs (77 atoms, 3×3×3 k-mesh): from 25 s (bands at 19 k-points) to 41 s (bands at 48 k-points) on 16 vCPUs (Intel Xeon), summing to 1.7 min.", "r²SCAN+SOC single point with band energies (77 atoms, 3×3×3 k-mesh, with a search for the band edges over many further k-points): 50 s on 16 vCPUs (Intel Xeon).", "Together these used 50 vCPU-minutes."]}}